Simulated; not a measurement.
{"formula": "Hg2SO4", "space_group": "P2/c", "property": "infrared spectrum", "method": {"name": "r²SCAN+rVV10, from the harmonic vibrations at Γ and the Born charges, with the response to a field in r²SCAN", "program": "dft", "known_error": "In our tests of r²SCAN on 200 measured infrared and Raman lines of 41 crystals, half of the frequencies were within 1.6% and nine in ten within 7%, soft ones worst, but no intensity was compared with a measurement."}, "notes": ["By symmetry, the optical modes are 10Ag + 11Bg, seen in Raman spectra alone; and 9Au + 9Bu, seen in infrared spectra alone.", "Only a few kinds of bond are examined in naming a mode's motion, so it may also stretch others.", "The lines are at their harmonic, transverse frequencies. Stability away from Γ wasn't calculated. Intensities are areas, averaged over directions and for a mole of the formula as it's written. A relative one has the largest as 100, and is null where symmetry forbids the line. Brackets give the direction of the field that is absorbed. Only the main shares of the kinetic energy are given.", "The values leave out spin–orbit coupling.", "The remaining notes are on the crystal's structure and ground state.", "The gap in r²SCAN+rVV10 is typically 20 to 30% too narrow, by our tests."], "values": {"infrared_active_lines": 18, "strongest_line_cm-1": 927, "its_intensity_km_per_mol": 1556, "total_intensity_km_per_mol": 5117, "highest_polar_longitudinal_frequency_cm-1": 1226, "lines": [{"frequency_cm-1": 33, "symmetry": "Bu (⊥ b)", "relative_intensity": 0, "raman_active": false, "kinetic_energy": "Hg 98%"}, {"frequency_cm-1": 39, "symmetry": "Au (∥ b)", "relative_intensity": 0, "raman_active": false, "kinetic_energy": "Hg 87%"}, {"frequency_cm-1": 39, "symmetry": "Ag", "relative_intensity": null, "raman_active": true, "kinetic_energy": "Hg 100%"}, {"frequency_cm-1": 41, "symmetry": "Bg", "relative_intensity": null, "raman_active": true, "kinetic_energy": "Hg 100%"}, {"frequency_cm-1": 43, "symmetry": "Ag", "relative_intensity": null, "raman_active": true, "kinetic_energy": "Hg 99%"}, {"frequency_cm-1": 47, "symmetry": "Bg", "relative_intensity": null, "raman_active": true, "kinetic_energy": "Hg 98%"}, {"frequency_cm-1": 64, "symmetry": "Au (∥ b)", "relative_intensity": 1, "raman_active": false, "kinetic_energy": "Hg 93%"}, {"frequency_cm-1": 86, "symmetry": "Bu (⊥ b)", "relative_intensity": 6, "raman_active": false, "kinetic_energy": "O 62%, S 21%, Hg 17%", "motion": "shifts SO₄ groups"}, {"frequency_cm-1": 97, "symmetry": "Au (∥ b)", "relative_intensity": 7, "raman_active": false, "kinetic_energy": "O 53%, Hg 29%, S 18%", "motion": "shifts SO₄ groups"}, {"frequency_cm-1": 98, "symmetry": "Bg", "relative_intensity": null, "raman_active": true, "kinetic_energy": "O 80%, S 18%"}, {"frequency_cm-1": 107, "symmetry": "Bu (⊥ b)", "relative_intensity": 3, "raman_active": false, "kinetic_energy": "O 77%"}, {"frequency_cm-1": 140, "symmetry": "Bu (⊥ b)", "relative_intensity": 1, "raman_active": false, "kinetic_energy": "O 98%", "motion": "turns SO₄ groups"}, {"frequency_cm-1": 148, "symmetry": "Ag", "relative_intensity": null, "raman_active": true, "kinetic_energy": "O 62%, S 27%", "motion": "shifts SO₄ groups"}, {"frequency_cm-1": 163, "symmetry": "Bg", "relative_intensity": null, "raman_active": true, "kinetic_energy": "Hg 40%, O 38%, S 22%", "motion": "shifts SO₄ groups"}, {"frequency_cm-1": 184, "symmetry": "Bg", "relative_intensity": null, "raman_active": true, "kinetic_energy": "O 62%, Hg 23%"}, {"frequency_cm-1": 189, "symmetry": "Ag", "relative_intensity": null, "raman_active": true, "kinetic_energy": "Hg 51%, O 46%"}, {"frequency_cm-1": 195, "symmetry": "Bg", "relative_intensity": null, "raman_active": true, "kinetic_energy": "O 96%", "motion": "turns SO₄ groups"}, {"frequency_cm-1": 224, "symmetry": "Au (∥ b)", "relative_intensity": 0, "raman_active": false, "kinetic_energy": "O 91%", "motion": "turns SO₄ groups"}, {"frequency_cm-1": 240, "symmetry": "Bu (⊥ b)", "relative_intensity": 20, "raman_active": false, "kinetic_energy": "O 70%, S 19%", "motion": "stretches Hg–O"}, {"frequency_cm-1": 252, "symmetry": "Ag", "relative_intensity": null, "raman_active": true, "kinetic_energy": "O 62%, Hg 37%"}, {"frequency_cm-1": 270, "symmetry": "Bg", "relative_intensity": null, "raman_active": true, "kinetic_energy": "O 50%, Hg 34%, S 15%"}, {"frequency_cm-1": 418, "symmetry": "Au (∥ b)", "relative_intensity": 0, "raman_active": false, "kinetic_energy": "O 100%", "motion": "bends SO₄ groups"}, {"frequency_cm-1": 433, "symmetry": "Ag", "relative_intensity": null, "raman_active": true, "kinetic_energy": "O 100%", "motion": "bends SO₄ groups"}, {"frequency_cm-1": 508, "symmetry": "Ag", "relative_intensity": null, "raman_active": true, "kinetic_energy": "O 98%", "motion": "bends SO₄ groups"}, {"frequency_cm-1": 511, "symmetry": "Au (∥ b)", "relative_intensity": 2, "raman_active": false, "kinetic_energy": "O 98%", "motion": "bends SO₄ groups"}, {"frequency_cm-1": 564, "symmetry": "Au (∥ b)", "relative_intensity": 5, "raman_active": false, "kinetic_energy": "O 74%, S 26%", "motion": "bends SO₄ groups"}, {"frequency_cm-1": 565, "symmetry": "Ag", "relative_intensity": null, "raman_active": true, "kinetic_energy": "O 72%, S 28%", "motion": "bends SO₄ groups"}, {"frequency_cm-1": 587, "symmetry": "Bu (⊥ b)", "relative_intensity": 10, "raman_active": false, "kinetic_energy": "O 71%, S 29%", "motion": "bends SO₄ groups"}, {"frequency_cm-1": 612, "symmetry": "Bg", "relative_intensity": null, "raman_active": true, "kinetic_energy": "O 78%, S 22%", "motion": "bends SO₄ groups"}, {"frequency_cm-1": 640, "symmetry": "Bg", "relative_intensity": null, "raman_active": true, "kinetic_energy": "O 83%, S 16%", "motion": "bends SO₄ groups"}, {"frequency_cm-1": 642, "symmetry": "Bu (⊥ b)", "relative_intensity": 15, "raman_active": false, "kinetic_energy": "O 84%, S 16%", "motion": "bends SO₄ groups"}, {"frequency_cm-1": 927, "symmetry": "Bu (⊥ b)", "relative_intensity": 100, "raman_active": false, "kinetic_energy": "O 58%, S 42%", "motion": "stretches S–O antisymmetrically"}, {"frequency_cm-1": 938, "symmetry": "Au (∥ b)", "relative_intensity": 22, "raman_active": false, "kinetic_energy": "O 90%", "motion": "stretches S–O"}, {"frequency_cm-1": 950, "symmetry": "Ag", "relative_intensity": null, "raman_active": true, "kinetic_energy": "O 92%", "motion": "stretches S–O"}, {"frequency_cm-1": 1044, "symmetry": "Bg", "relative_intensity": null, "raman_active": true, "kinetic_energy": "O 57%, S 43%", "motion": "stretches S–O antisymmetrically"}, {"frequency_cm-1": 1068, "symmetry": "Au (∥ b)", "relative_intensity": 70, "raman_active": false, "kinetic_energy": "O 66%, S 34%", "motion": "stretches S–O antisymmetrically"}, {"frequency_cm-1": 1068, "symmetry": "Ag", "relative_intensity": null, "raman_active": true, "kinetic_energy": "O 67%, S 33%", "motion": "stretches S–O antisymmetrically"}, {"frequency_cm-1": 1181, "symmetry": "Bg", "relative_intensity": null, "raman_active": true, "kinetic_energy": "O 54%, S 46%", "motion": "stretches S–O antisymmetrically"}, {"frequency_cm-1": 1184, "symmetry": "Bu (⊥ b)", "relative_intensity": 66, "raman_active": false, "kinetic_energy": "O 54%, S 46%", "motion": "stretches S–O antisymmetrically"}]}, "structure": {"cell": {"a": 6.309, "b": 4.366, "c": 8.332, "beta": 92.38}, "sites": [["Hg", "4g", 0.3089, 0.061, 0.0267], ["S", "2e", 0, 0.4402, 0.25], ["O", "4g", 0.0025, 0.2343, 0.1043], ["O", "4g", 0.1961, 0.3811, 0.7595]], "relaxed_in": "r²SCAN+rVV10", "starting_structure": "a measured one from the Crystallography Open Database"}, "ground_state": {"method": "r²SCAN+rVV10", "program": "dft", "energy_above_hull_meV_per_atom": 0, "magnetic_order": "none"}, "notes_on_the_results": {"notes": ["The Born charges, as means over directions and each element's atoms, are 1.76 for Hg, 4.15 for S and −1.92 for O. A line's dipole needn't follow from the mean Born charges, since their principal values run from 1.25 to 2.51 for Hg, from 3.15 to 4.85 for S and from −3.44 to −0.92 for O."]}, "run_times": {"this_property": ["r²SCAN+rVV10 finite-difference Γ-point phonons with their ground state (14 atoms, 48 k-points): 67 s on 16 vCPUs (AMD EPYC).", "r²SCAN DFPT permittivity and Born charges with their ground state (14 atoms, 48 k-points, further k-points of its own for the field's response): 35 s on 16 vCPUs (AMD EPYC).", "Together these used 27 vCPU-minutes."]}}